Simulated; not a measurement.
{"formula": "PtAg8Au2", "space_group": "Immm", "property": "Mössbauer parameters", "of": {"nucleus": "197Au"}, "method": {"name": "r²SCAN", "program": "dft", "known_error": "Those of linear gold(I) were 11 to 38% too small, and those of square-planar gold(III) up to 1.9 mm/s off, most of all where the measured one is near zero."}, "notes": ["Spin–orbit coupling is left out, which can move the gradients at and beside Pt and Au. In our tests it moved some heavy elements' by next to nothing, and Bi's in Bi₂Se₃ by over half.", "Where the asymmetry is near 1, the signs and Vzz's axis say little."], "structure": {"cell": {"a": 4.419, "b": 7.212, "c": 12.335}, "sites": [["Pt", "2a", 0, 0, 0], ["Ag", "4h", 0, 0.2049, 0.5], ["Ag", "4j", 0.5, 0, 0.1498], ["Ag", "8l", 0, 0.287, 0.1469], ["Au", "4i", 0, 0, 0.3013]], "relaxed_in": "r²SCAN", "starting_structure": "a calculated one from the Alexandria database"}, "values": {"sites": {"Au": {"isomer_shift_mm_per_s": null, "quadrupole_splitting_mm_per_s": -0.83, "Vzz_1e21_V_per_m2": -7.03, "asymmetry": 0.86, "Vzz_axis": "along a"}}}, "ground_state": {"method": "r²SCAN", "program": "dft", "energy_above_hull_meV_per_atom": 78, "magnetic_order": "none"}, "notes_on_the_results": {"notes": ["The parameters are for atoms at rest. Velocities are for the γ ray of 77.3 keV. The splitting has the sign of eQVzz, for the ground level's tabulated quadrupole moment Q of +547 mb (Stone, IAEA, INDC(NDS)-0833, 2021).", "At Au the isomer shift comes out as +2.09 mm/s.", "By Löwdin's projections in the DFT code, Au's d orbitals hold 9.81 electrons, and dxy + dx²−y² − (dxz + dyz)/2 − dz² is +0.01, with z along the axis of Vzz. These counts move charge from anions to cations, so they compare only between sites with like neighbours, and to about 0.03 electron. A positive imbalance makes Vzz more positive, but uneven p orbitals, which aren't counted, often outweigh it.", "The isomer shift is against a source in Pt, from the density at the nucleus by a straight line that is fitted to the measured shifts of 12 sites. It misses those by nearly a fifth of their range, so the shift isn't given as a value."]}, "run_times": {"this_property": ["r²SCAN single point with electric field gradients (11 atoms, 1,080 k-points): 98 s on 4 vCPUs (Intel Xeon).", "r²SCAN single point with electric field gradients on a coarser k-mesh as a check (11 atoms, 480 k-points): 40 s on 4 vCPUs (Intel Xeon).", "r²SCAN single point (11 atoms, 480 k-points): 70 s on 4 vCPUs (Intel Xeon).", "Together these used 14 vCPU-minutes."]}}